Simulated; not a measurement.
{"material": "amorphous Zr₆₂Ti₃₈ oxide", "nominal_atomic_percent": {"O": 66.67, "Ti": 12.67, "Zr": 20.67}, "how_its_cells_were_made": "The learned potential PET-MAD-S 1.6 cooled 6 melts of about 102 atoms (starting temperature 3600 to 4300 K) at 78 to 94 K/ps, with its pressure corrected to DFT's, to 45% of their starting temperature, and then to 300 K in a few ps. VASP, in r²SCAN+rVV10 without spin, then relaxed each glass's atoms and volume at 0 K. Springs kept the hot anions from pairing. So fast a quench leaves more disorder than a real glass has, and the composition may really crystallise or unmix.", "cell": "Number 1 of 6. One cell's values scatter about the glass's.", "atoms_in_the_cell": {"O": 68, "Ti": 13, "Zr": 21}, "structure": {"method": "A learned potential's quench, last relaxed in r²SCAN+rVV10 by our DFT code.", "cubic_cell_side_angstrom": 10.697, "positions_angstrom": {"O": [[6.18, 6.09, 8.81], [1.91, 10.61, 9.24], [8.24, 4.3, 1.31], [10.55, 7.38, 9.68], [1.79, 2.95, 3.85], [7.39, 9.82, 0.47], [9.82, 9.7, 8.1], [2.45, 0.77, 1.99], [6.88, 7.2, 2.75], [1.41, 5.1, 9.17], [9.02, 6.75, 7.48], [8.48, 0.92, 6.15], [10.48, 10.46, 3.24], [10.43, 1.85, 1.76], [7.5, 8.71, 8.59], [5.65, 9.45, 4.24], [3.07, 2.37, 6.89], [0.89, 3.51, 7.02], [6.28, 10.32, 6.68], [0.46, 8.6, 5.02], [7.78, 0.52, 8.73], [2.95, 9.05, 10.57], [9.85, 6.37, 1.65], [7.6, 10.43, 3.05], [2.23, 8.75, 2.92], [10.5, 1.9, 4.74], [1.48, 7.14, 1.02], [9.57, 4.95, 10.02], [1.04, 2.49, 9.74], [2.7, 5.87, 6.6], [5.5, 2.07, 3.53], [9.61, 4.44, 3.81], [7.64, 4.24, 8.62], [3.88, 4.29, 4.17], [1.49, 6.2, 3.56], [5.34, 7.84, 0.74], [7.94, 6.25, 5.17], [1.8, 0.48, 4.59], [9.39, 7.43, 3.71], [3.79, 6.01, 2.06], [5.56, 4.83, 6.32], [4.39, 0.49, 5.36], [0.79, 4.3, 1.14], [3.56, 1.79, 9.41], [5.6, 7.48, 6.71], [6.04, 2.23, 6.17], [3.86, 9.83, 7.49], [9.92, 0.0, 10.45], [3.84, 4.27, 8.88], [7.76, 7.02, 10.51], [3.96, 7.49, 8.87], [6.06, 4.18, 0.26], [7.99, 2.12, 3.56], [8.29, 3.79, 6.24], [4.44, 9.8, 1.97], [8.73, 9.14, 5.75], [5.34, 1.61, 0.68], [7.96, 1.76, 0.69], [0.17, 6.26, 5.96], [1.51, 8.0, 7.63], [5.21, 10.24, 9.75], [9.67, 8.89, 1.33], [6.6, 4.42, 3.46], [3.4, 8.6, 5.17], [3.45, 3.5, 1.0], [5.97, 2.1, 8.82], [0.7, 0.82, 6.8], [9.45, 2.35, 8.95]], "Ti": [[4.54, 3.23, 10.35], [1.07, 1.44, 3.03], [0.27, 5.9, 0.36], [2.05, 3.44, 8.56], [7.59, 5.22, 10.26], [5.0, 9.01, 6.04], [1.53, 2.31, 5.8], [9.39, 7.36, 5.54], [8.07, 9.93, 7.34], [6.62, 0.67, 10.2], [2.68, 8.96, 8.64], [5.41, 3.72, 4.71], [9.06, 3.07, 4.69]], "Zr": [[1.93, 7.14, 5.24], [3.37, 7.82, 1.46], [6.57, 0.7, 4.72], [0.34, 6.33, 7.98], [4.6, 1.15, 7.43], [9.11, 0.18, 1.71], [3.46, 0.3, 0.19], [7.39, 5.59, 7.01], [3.45, 10.25, 3.78], [6.39, 8.96, 2.26], [8.26, 5.81, 2.99], [9.91, 3.1, 0.17], [5.88, 7.98, 9.59], [0.11, 0.72, 8.81], [0.27, 8.01, 2.61], [2.52, 4.62, 2.57], [4.33, 5.83, 7.66], [9.13, 8.74, 9.99], [6.69, 2.9, 1.95], [7.74, 2.41, 7.74], [10.38, 10.51, 5.32]]}}, "density": {"method": "The volume that VASP's r²SCAN+rVV10 gave after the learned potential's quench.", "known_error": "It was 4% from the measured density (root mean square) in 45 oxide glasses and dense films.", "g_per_cm3": 4.92}, "thermal_conductivity": {"method": "Calculated by the harmonic theory of Allen and Feldman, in r²SCAN+rVV10 without spin, by our plane-wave PAW DFT code. That relaxed the cell's atoms again at its volume, to 0.003 eV/Å, and found its force constants by perturbation theory, at 500 eV and Γ. They were interpolated to 4×4×4 wavevectors, with the long-ranged forces of the Born charges. A mode's diffusivity sums its couplings to the others by the heat flux, and we gave that sum's delta function a Gaussian's standard deviation of 1.2 meV, which is four spacings of the lower half of the modes. The modes have Bose–Einstein statistics, and the structure is frozen at every temperature. Anharmonicity, the long free paths of sound waves, any electrons' heat and a film's interfaces are left out.", "known_error": "It usually reads low, and it failed its check on films. For about 55 bulk oxide glasses at room temperature, it gave a median 0.8 of the measured value, and 0.65 to 1.1 for eight in ten. About a quarter of those were measured as diffusivities, which we multiplied by our own heat capacities. For 19 oxide and nitride films the median was 0.8 too, but that range was 0.5 to 1.6, and it predicted the changes between one laboratory's films no better than assuming none. In–Zn and In–Ga–Zn oxides read 0.45 to 0.75, and no oxide of Hf or Zr could be checked. Other temperatures are nearly unchecked, and the cold values can be much lower still, as Si₃N₄'s was at 100 K.", "at_300_k_w_per_m_k": 1.08, "along_x_y_and_z_at_300_k_w_per_m_k": [1.07, 1.07, 1.11], "by_temperature_w_per_m_k": {"100 K": 0.485, "150 K": 0.713, "200 K": 0.879, "250 K": 0.997, "300 K": 1.08, "400 K": 1.19, "500 K": 1.25, "600 K": 1.28}}, "dielectric_response": {"method": "Perturbation theory in r²SCAN+rVV10 by our DFT code, on a shifted 2×2×2 mesh, with the ions' part from the harmonic modes at Γ. One soft mode can dominate that part in a cell.", "known_error": "These weren't themselves checked against measurements. In 356 oxide cells both constants were a median 2% above those of a method in VASP, whose static constant erred by about 25% against measured oxides. That one was 1.6 to 1.8 times too high for five of nine films with much La or Zr, and only 0.4 to 0.6 of the four highest measured constants, those of Nb₂O₅, SrTa₂O₆, LaLuO₃ and a bismuth borate.", "electronic_dielectric_constant": 5.03, "static_dielectric_constant": 27.0, "mean_born_charges_e": {"O": -2.6, "Ti": 4.91, "Zr": 5.37}}, "run_times": ["r²SCAN+rVV10 relaxation, perturbation theory with a field and Allen–Feldman sums in our DFT code (102 atoms): 544 s on 16 vCPUs (AMD EPYC)."]}